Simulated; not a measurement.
{"formula": "Bi3SbTe6", "space_group": "R-3m", "property": "a dopant's or impurity's charge states, levels and formation energy", "of": {"defect": "Ge on Te's site", "site": ["Te", "6c", 0, 0, 0.2124]}, "series": ["Guests on Te's site in Bi3SbTe6 (R-3m)", "Ge on Te's site in different crystals"], "results": {"r²SCAN+rVV10": {"method": {"name": "r²SCAN+rVV10 supercell at one k-point, searched from several starting structures in PBEsol, corrected for its size, and set against HSE06's band edges, with the energies of the states that are stable or nearly so from a larger supercell of 120 atoms at four k-points", "program": "VASP 6.6.1 for the supercells and the alignment of the band edges, and our DFT code for the host's permittivities, gap in HSE06 and competing phases, with our own scripts for the search, the relaxations and the size correction", "known_error": "As it's run here, against 16 measured levels of s and p elements on a site (12 in Si or Ge), this method was 0.09 eV off on average, or 7% of the gap (34% at worst), where guessing mid-gap is 31% off. That passed our mark. It gave no value for 2 more. For impurities of all sorts it missed our pass mark in Ge, since it lacked over a fifth of the levels and it often mistook the change from one guest to another: 29 levels were 24% of the gap off on average, and mostly too high. The tests of the method as it's run here weren't blind: the calculation, and our rules for which values count, were refined after results on those cases had been seen, though nothing was fitted to them. Formation energies were checked only for 8 interstitial 3d metals in Si, and were 0.43 eV (16%) from measured ones on average, and mostly too low.", "formation_energies": "They are VASP's, all raised by 0.01 eV, which is our DFT code's difference from it on single points at a charge of −2, each with its own elements. That is because VASP's PAW files here are lighter."}, "values": {"host_band_gap_in_HSE06_eV": 0.7, "stable_charges": [4, -2], "further_charges_may_be_stable": true, "transition_levels": [{"charges": "+4/-2", "above_valence_band_eV": 0.16, "below_conduction_band_eV": 0.54}], "formation_energy_with_fermi_level_at_valence_band_top_eV": {"+4": 1.22, "+3": 1.71, "+2": 1.65, "+1": 2.12, "0": 1.92, "-2": 2.18}, "formation_energy_with_fermi_level_in_mid_gap_eV": 1.48, "growth_for_these_energies": {"favours_the_defect": "most", "chemical_potentials_from_elements_at_0_K_eV": {"Ge": 0.0, "Te": -0.22}, "in_equilibrium_with": ["elemental Ge", "elemental Sb", "solid Sb₂Te₃ from the Materials Project"]}}, "bader_charges": {"method": "Bader's partition of r²SCAN+rVV10's density in our DFT code, on VASP's structures and spins, in units of e. They are usually much smaller than formal charges.", "by_the_cell's_charge": {"+4": {"guest": 0.39, "atom_that_it_replaces": -0.43, "nearest_neighbours": [{"element": "Te", "count": 3, "mean_charge": -0.38, "in_the_perfect_crystal": -0.39}]}, "−2": {"guest": -0.17, "atom_that_it_replaces": -0.43, "nearest_neighbours": [{"element": "Bi", "count": 3, "mean_charge": 0.47, "in_the_perfect_crystal": 0.75}]}}}, "second_code": {"method": "Our DFT code repeated the stable states in r²SCAN+rVV10 as single points on VASP's structures and spins, with its own PAW files and its own energies of the elements. It then searched each for a lower electronic state, with the spin free and the atoms held. The structures, the band edges, any change in a larger supercell and any hydrogen-like estimate are taken from the first calculation, so those aren't checked.", "levels_above_valence_band": {"(+4/−2)": {"VASP_eV": 0.16, "dft_eV": 0.17, "difference_as_percent_of_the_gap": 1.7}}, "formation_energy_from_the_elements_in_mid_gap": {"VASP_eV": 1.69, "dft_eV": 1.7, "difference_as_percent": 0.8}, "search_by_charge": {"+4": "It found no state more than 0.05 eV lower.", "−2": "It found no state more than 0.05 eV lower."}}}, "HSE06": {"method": {"name": "HSE06 supercell at one k-point, with the atoms relaxed from where r²SCAN+rVV10 left them after a search in PBEsol, and also from where the other hybrid did, and corrected for its size, with r²SCAN+rVV10's changes of energy in a larger supercell of 120 atoms at four k-points", "program": "Our DFT code, after the semilocal runs in VASP 6.6.1, with our own scripts for the search, the relaxations and the size correction", "known_error": "As it's run here, against 18 measured levels of s and p elements on a site (13 in Si or Ge), this method was 0.08 eV off on average, or 9% of the gap (36% at worst), and mostly too high, where guessing mid-gap is 32% off. That passed our mark. For impurities of all sorts it missed our pass mark in Ge, since it lacked over a fifth of the levels and it often mistook the change from one guest to another: 30 levels were 24% of the gap off on average, and mostly too high. The tests of the method as it's run here weren't blind: the calculation, and our rules for which values count, were refined after results on those cases had been seen, though nothing was fitted to them."}, "values": {"host_band_gap_eV": 0.72, "stable_charges": [4, -2], "further_charges_may_be_stable": true, "transition_levels": [{"charges": "+4/-2", "above_valence_band_eV": 0.22, "below_conduction_band_eV": 0.5}]}}, "DD-RSH-CAM": {"method": {"name": "DD-RSH-CAM supercell at one k-point, with the atoms relaxed from where r²SCAN+rVV10 left them after a search in PBEsol, and also from where the other hybrid did, and corrected for its size, with r²SCAN+rVV10's changes of energy in a larger supercell of 120 atoms at four k-points", "program": "Our DFT code, after the semilocal runs in VASP 6.6.1, with our own scripts for the search, the relaxations and the size correction", "known_error": "As it's run here, against 16 measured levels of s and p elements on a site (13 in Si or Ge), this method was 0.10 eV off on average, or 10% of the gap (42% at worst), and mostly too high, where guessing mid-gap is 31% off. That passed our mark. It gave no value for 2 more. For impurities of all sorts it missed our pass mark in Ge, since it lacked over a fifth of the levels and it often mistook the change from one guest to another: 30 levels were 23% of the gap off on average, and mostly too high. The tests of the method as it's run here weren't blind: the calculation, and our rules for which values count, were refined after results on those cases had been seen, though nothing was fitted to them."}, "values": {"host_band_gap_eV": 0.56, "stable_charges": [4, -2], "further_charges_may_be_stable": true, "transition_levels": [{"charges": "+4/-2", "above_valence_band_eV": 0.09, "below_conduction_band_eV": 0.47}]}}}, "formation_energy_from_the_elements_in_mid_gap": {"about": "The guest comes from its element at 0 K, and any atom that it replaces returns to its own, so no compound limits their chemical potentials. The Fermi level is in the middle of HSE06's gap, and each method has its own lowest charge there. The elements have r²SCAN's structures and magnetic orders in each method, but for weak moments and moves worth under 0.05 eV, and any change that r²SCAN found in a larger supercell is added in each. Unless it's noted otherwise, the r²SCAN and rev-vdW-DF2 values are VASP's, shifted by our DFT code's difference from it on single points in r²SCAN. The HSE06 value comes from the same code and supercells as its levels, with no dispersion forces. The rev-vdW-DF2 value comes from single points in VASP on r²SCAN's structures and spins, at each charge within 0.5 eV of the lowest in r²SCAN. HSE06's and rev-vdW-DF2's formation energies haven't been checked against measurements.", "r²SCAN+rVV10": {"program": "VASP, shifted towards our DFT code", "charge": -2, "energy_eV": 1.7}, "HSE06": {"program": "our DFT code", "charge": -2, "energy_eV": 1.65, "by_charge_with_fermi_level_at_valence_band_top_eV": {"+4": 1.03, "−2": 2.37}}, "rev-vdW-DF2": {"program": "VASP, shifted towards our DFT code", "charge": -2, "energy_eV": 1.34}, "agreement": {"on_the_sign": "they agree", "spread_eV": 0.36, "spread_as_percent_of_the_mean_size": 23}}, "explaining_quantities": {"about": "These are for the first supercell, and the charges that came out stable, except those whose energy is only an estimate. Each functional relaxes from the last one's structure, and stops once it's predicted to gain under 8 meV more (16 in r²SCAN, after its first step), so distances may be a few hundredths of an Å off its own minimum, or still the last one's. One k-point can split bonds that should be equal, by as much as 6% for a soft centre in a narrow gap, and so a splitting of that size doesn't show a real distortion. A guest's move off its site may be false too. Orbitals are Kohn–Sham ones at the supercell's one k-point, which misses the band edges, and count from that functional's own valence-band top with no correction for the cell's charge, so they aren't transition levels. The nearest atoms needn't all be bonded.", "host_band_edges_on_r²SCAN+rVV10's_structure_with_the_mean_potentials_aligned": {"r²SCAN+rVV10": {"valence_band_top_eV": 0.0, "conduction_band_bottom_eV": 0.53}, "HSE06": {"valence_band_top_eV": -0.16, "conduction_band_bottom_eV": 0.54}}, "host_static_permittivity_in_r²SCAN_principal_values": [25.4, 127.7, 127.7], "r²SCAN+rVV10": {"moments_and_shares": "within VASP's atomic spheres", "nearest_atoms_of_the_replaced_atom_Å": {"Bi": [3.07, 3.07, 3.08]}, "by_charge": {"+4": {"nearest_atoms_Å": {"Te": [2.77, 2.77, 2.81]}, "guest_off_its_site_Å": 1.46, "largest_move_of_a_host_atom_Å": 0.28, "the_cell's_moment_μB": 0, "highest_filled_orbital": {"eV": -0.41, "percent_on_the_guest": 1}, "lowest_empty_orbital": {"eV": 0.36, "percent_on_the_guest": 7}}, "-2": {"no_atom_moved_in_this_functional": true, "nearest_atoms_Å": {"Bi": [2.89, 2.89, 2.9], "Te": [3.58, 3.58, 3.59]}, "largest_move_of_a_host_atom_Å": 0.35, "the_cell's_moment_μB": 0, "highest_filled_orbital": {"eV": -0.16, "percent_on_the_guest": 12}, "lowest_empty_orbital": {"eV": 0.98, "percent_on_the_guest": 0}}}}, "HSE06": {"moments_and_shares": "Hirshfeld's and Voronoi's, in our DFT code", "nearest_atoms_of_the_replaced_atom_Å": {"Bi": [3.06, 3.06, 3.06]}, "by_charge": {"+4": {"nearest_atoms_Å": {"Te": [2.75, 2.75, 2.79]}, "guest_off_its_site_Å": 1.53, "largest_move_of_a_host_atom_Å": 0.29, "the_cell's_moment_μB": 0, "highest_filled_orbital": {"eV": -0.38, "percent_on_the_guest": 2}, "lowest_empty_orbital": {"eV": 0.73, "percent_on_the_guest": 9}}, "-2": {"nearest_atoms_Å": {"Bi": [2.87, 2.87, 2.88]}, "guest_off_its_site_Å": 0.26, "largest_move_of_a_host_atom_Å": 0.35, "the_cell's_moment_μB": 0, "highest_filled_orbital": {"percent_on_the_guest": 13}, "lowest_empty_orbital": {"eV": 1.25, "percent_on_the_guest": 1}}}}, "DD-RSH-CAM": {"moments_and_shares": "Hirshfeld's and Voronoi's, in our DFT code", "nearest_atoms_of_the_replaced_atom_Å": {"Bi": [3.07, 3.07, 3.07]}, "by_charge": {"+4": {"nearest_atoms_Å": {"Te": [2.76, 2.76, 2.8]}, "guest_off_its_site_Å": 1.49, "largest_move_of_a_host_atom_Å": 0.28, "the_cell's_moment_μB": 0, "highest_filled_orbital": {"eV": -0.43, "percent_on_the_guest": 2}, "lowest_empty_orbital": {"eV": 0.51, "percent_on_the_guest": 9}}, "-2": {"nearest_atoms_Å": {"Bi": [2.89, 2.89, 2.89], "Te": [3.6, 3.6]}, "largest_move_of_a_host_atom_Å": 0.35, "the_cell's_moment_μB": 0, "highest_filled_orbital": {"eV": -0.17, "percent_on_the_guest": 13}, "lowest_empty_orbital": {"eV": 1.08, "percent_on_the_guest": 1}}}}}, "structure": {"host": {"relaxed_in": "r²SCAN+rVV10", "relaxed_by": "our DFT code", "cell": {"a": 8.738, "c": 31.27}, "sites": [["Bi", "18h", 0.1658, 0.8342, 0.7317], ["Sb", "6c", 0, 0, 0.3973], ["Te", "3a", 0, 0, 0], ["Te", "6c", 0, 0, 0.2124], ["Te", "9e", 0.5, 0, 0], ["Te", "18h", 0.162, 0.838, 0.5479]], "starting_structure": "an ordered model of a disordered alloy, made by putting other elements into a structure from the Materials Project or the Crystallography Open Database and relaxing it with the learned potential PET-OMat"}, "defect_in_r²SCAN+rVV10": {"supercell_vectors_Å": [[-4.369, -2.523, -10.423], [8.738, 5.045, -10.423], [0.0, -15.135, 0.0]], "the_16_nearest_atoms_from_the_guest_by_charge_Å": {"+4": [["Te", 0.02, 2.45, -1.3], ["Te", 2.14, -1.18, -1.32], ["Te", -2.12, -1.2, -1.39], ["Bi", 2.29, 1.34, -3.04], ["Bi", 0.01, -2.55, -3.16], ["Bi", -2.22, 1.32, -3.15], ["Bi", 0.02, -2.67, 3.38], ["Bi", -2.32, 1.39, 3.4], ["Bi", 2.32, 1.36, 3.44], ["Te", -2.2, -3.69, 1.55], ["Te", -4.31, -0.02, 1.56], ["Te", 2.24, -3.7, 1.53], ["Te", 4.36, 0.0, 1.53], ["Te", -2.1, 3.82, 1.53], ["Te", 2.16, 3.81, 1.53], ["Te", -0.01, -4.98, -1.27]], "-2": [["Bi", 0.02, -2.27, 1.8], ["Bi", -1.95, 1.15, 1.8], ["Bi", 1.96, 1.13, 1.81], ["Te", 2.2, -1.28, -2.51], ["Te", -0.01, 2.54, -2.51], ["Te", -2.21, -1.28, -2.53], ["Te", 2.09, 3.8, 0.32], ["Te", 4.34, -0.09, 0.32], ["Te", 2.23, -3.74, 0.3], ["Te", -2.12, 3.8, 0.3], ["Te", -2.25, -3.74, 0.31], ["Te", -4.37, -0.08, 0.31], ["Te", 2.16, -1.26, 4.1], ["Te", -0.01, 2.5, 4.1], ["Te", -2.18, -1.26, 4.11], ["Bi", 2.1, 1.21, -4.31]]}}}, "notes": {"on all the methods": ["Charges from +4 to −4 were calculated, in a supercell of 60 atoms whose images lie 11.6 Å apart. There, at one mean-value k-point, away from Γ, VASP relaxed 192 defect structures with PBEsol, and then, with r²SCAN+rVV10, the best at each charge that the defect held. A relaxation stops, often at its first step in the second functional, once it is predicted to gain under 4 meV more in the first or 8 meV in the second (16 after its first step), and that gain is counted. One that runs out of steps may have up to 50 meV left. The size correction (after Kumagai and Oba) uses a static permittivity of 25 to 128 by axis. Of the structures in PBEsol, 68 began from random distortions on the reported site, at charges of +4, +3, +2, +1, 0, −1 and −2, and two of these came to no usable end. Where PBEsol left other forms near the best there, the lowest few were relaxed in r²SCAN+rVV10 too. Last, nine in PBEsol began from the best structure of a nearby charge. That stage, with its finds carried to nearby charges, lowered the first supercell's own state by 0.08 eV at +4, 0.07 eV at +3 and 0.10 eV at 0. Since the first supercell's size can decide between close structures, one more of them, at a charge of +4, was relaxed in r²SCAN+rVV10 in a larger one too. No clearly lower state came of that. Each of three sites of Te had its own search through the charges. The numbers here are for the site Te2, on which the defect costs least in r²SCAN+rVV10, to within 0.05 eV, at a charge of +4. Of the four sites that Te has, only three were calculated.", "That near the valence-band top, and at so high a charge, (+4/−2) may not lie in the gap at all, given the error of the correction for the cell's size.", "The levels on the other sites are only for information, and are from r²SCAN+rVV10's energies in the first supercell, counted from HSE06's valence-band top. On Te3 it costs 0.03 eV less in mid-gap, and has (0/−1) shallow, under 0.01 eV from the valence-band top by a hydrogen-like model; (−1/−2) shallow, under 0.01 eV from the valence-band top by a hydrogen-like model. On Te1 it costs 0.05 eV more in mid-gap, and has (+4/−2) at 0.05 eV.", "Only the nearest neighbours are listed, so longer bonds may be left out.", "An element's sites are numbered in the order in which the structure lists them.", "Every value leaves out spin–orbit coupling, which in r²SCAN+rVV10 narrows the host's gap by 0.46 eV (84%).", "The host was relaxed with its symmetry kept. On a coarser k-mesh that both codes took, VASP's gap with the supercell's PAW files differs from our DFT code's in HSE06 by −0.063 eV (−9.0%), and in DD-RSH-CAM by −0.051 eV (−9.0%). The conduction-band bottom is set by our DFT code's gap, so depths below it from VASP's cells would change by as much against VASP's own.", "DD-RSH-CAM's share of exact exchange comes from the electronic permittivity in r²SCAN, and wasn't made self-consistent. Fitted to the screening in the random-phase approximation on r²SCAN's bands, its inverse range is 1.16 Å⁻¹.", "Spin–orbit coupling closes the host's gap in r²SCAN, or nearly does, and may invert its bands, so that gap's change may understate how far the edges move.", "The search can still miss a lower structure. In 91 settled defects of a random sample, twelve further random starting structures at each charge that they held lowered the least energy at some Fermi level by over 0.1 eV in 11, in r²SCAN's first supercell. The median of those falls was 0.4 eV (17% of the gap), and the largest 1.9 eV. Counting unstable charges too, 27 of 424 states fell by over 0.1 eV. This record's values include no such further random structures.", "At a charge of +4, +3 and 0, the stage with random starts replaced the search's earlier state, for a gain of under 0.5 eV. That earlier state may not have gone on to any larger supercell or hybrid, where it could be the lower. ", "To scale any error here, 0.1 eV is 14% of this crystal's gap in HSE06. The tests and other runs of ours that the methods' notes cite mostly used earlier builds of the programs."], "on r²SCAN+rVV10": ["Aligned by the mean electrostatic potential, HSE06's valence-band top lies 0.16 eV below r²SCAN+rVV10's, and its conduction-band bottom level with r²SCAN+rVV10's, whose gap is 0.53 eV with the supercell's settings. Unless it is said below, a deep level stays put while those edges move, so its depth changes by that edge's shift.", "With r²SCAN+rVV10, VASP also relaxed the states that are stable or nearly so in a larger supercell, of 120 atoms whose images lie 16.9 Å apart, and corrected them likewise. That changed their energies by +0.05 eV at +4, +0.03 eV at +3, −0.01 eV at +2, −0.01 eV at +1, −0.01 eV at 0, 0.00 eV at −1 and +0.06 eV at −2. In that cell they and the perfect crystal were last relaxed with four k-points in place of one, which by itself changed their energies by up to 0.13 eV, except that a state with a trapped or a widely spread carrier kept one, and takes that change from a state without it. The results include those changes, while the structures and the relaxation that follows a capture are the first cell's. Any other charge takes the change of the nearest one that was repeated. Counting from the valence-band top, the first cell alone gave (+4/−2) at 0.16 eV.", "The level (+4/−2) takes more than one electron at once (negative U), and there the charge +3 lies 0.33 eV higher, +2 lies 0.11 eV higher, +1 lies 0.42 eV higher, 0 lies 0.06 eV higher and −1 lies 0.16 eV higher by a hydrogen-like estimate.", "At a charge of −2, it has 3 Bi at 2.90 Å, where Te had 3 Bi at 3.06 Å, and lies 0.3 Å off the site. At a charge of +4, it has 3 Te at 2.77 to 2.81 Å, where Te had 3 Bi at 3.06 Å (of which 3 Bi are now 4.31 to 4.37 Å away), and lies 1.5 Å off the site.", "At a charge of 0 it or the atoms near it can rearrange, but the best such structure that was found misses being stable by 0.06 eV where it comes nearest: it has 2 Te at 2.77 to 3.37 Å and 2 Bi at 3.04 Å, where Te had 3 Bi at 3.06 Å (of which 1 Bi is now 4.01 Å away), and lies 0.8 Å off the site.", "These energies put the crystal 1 meV per atom above its competing phases of other formulas, which is within the functional's error, so it is taken as level with them, which narrows the chemical potentials' range or fixes them.", "At a charge of +3 the defect can capture a hole from the valence-band top, which frees 0.49 eV. The atoms then rearrange, by 21.1 amu^½ Å in mass-weighted distance, and give 0.18 eV to phonons. Of that relaxation, 0.03 eV is the correction for the cell's size, mostly for the ions' polarisation beyond it. The motion and its forces are only those within the cell. An atom moves by 1.5 Å or more, even to the nearest copy of the final structure. Any error in HSE06's gap passes into these energies. This capture is at the level (+4/+3), 0.49 eV above the valence-band top and 0.21 eV below the conduction-band bottom. That isn't among the levels above, since the state at a charge of +3 misses being stable by 0.33 eV where it comes nearest. In that state, with one unpaired electron, it has 3 Te at 2.73 to 2.77 Å and 1 Bi at 3.30 Å, where Te had 3 Bi at 3.06 Å (of which 2 Bi are now 3.43 to 5.20 Å away), and lies 2.1 Å off the site. One pair of parabolas doesn't describe so long a move, so the phonons' energy, the Huang–Rhys factor and the barrier can't be trusted. In our tests of an earlier version of this method in GaN, emission peaks were 0.15 to 0.9 eV too low, or 4 to 26% of its gap. In r²SCAN+rVV10 a larger supercell with four k-points makes the relaxation energy 83% higher. Neither cell's value is known to be right. This capture's own is the first cell's, so it and the distance, Huang–Rhys factor, barrier and emission that go with it can't be trusted. The zero-phonon line doesn't depend on it.", "The chemical potentials rest on energies at 0 K in r²SCAN+rVV10, by our DFT code, of the elements, the host and any competing phases, each relaxed within its symmetry and searched for lower magnetic states in small cells. Those phases were picked from lists of known and predicted crystals by earlier calculations and learned potentials' estimates, so one may have been missed. Unmeasured cells that seem to be only the host with a little of the guest weren't counted."], "on HSE06": ["Our DFT code then relaxed the perfect cell and eight of the defect's structures in HSE06, on the same lattice but without dispersion forces. The perfect cell's atoms moved by up to 0.04 Å, which gained 0.05 eV, and the defect's structures were given the same moves beforehand. The valence-band top and the gap of 0.72 eV are HSE06's by our DFT code for the crystal's own cell, whose atoms were relaxed likewise, but on a k-mesh and with its symmetry kept. That widened the gap by 0.02 eV.", "At each structure's end our DFT code searched for a lower electronic state, with the net spin free. The atoms were held in that search, so it can miss a state that is lower only once they have moved. For the states that count it found none more than 0.03 eV lower.", "At a charge of +2 the defect was also relaxed from the structure and spin that it has in DD-RSH-CAM, which gave no clearly lower state that it holds tightly.", "With r²SCAN+rVV10, VASP also relaxed the states that are stable or nearly so in a larger supercell, of 120 atoms whose images lie 16.9 Å apart, and corrected them likewise. That changed their energies by +0.05 eV at +4, +0.03 eV at +3, −0.01 eV at +2, −0.01 eV at +1, −0.01 eV at 0, 0.00 eV at −1 and +0.06 eV at −2. In that cell they and the perfect crystal were last relaxed with four k-points in place of one, which by itself changed their energies by up to 0.13 eV, except that a state with a trapped or a widely spread carrier kept one, and takes that change from a state without it. HSE06 wasn't run in that cell, and its energies at those charges are given the same changes. Any other charge takes the change of the nearest one that was repeated.", "As the Fermi level rises through the gap, the defect's charge goes from +4 to −2. (+4/−2) lies 0.22 eV above the valence-band top and 0.50 eV below the conduction-band bottom. It takes more than one electron at once (negative U), and there the charge +3 lies 0.31 eV higher, +2 lies 0.07 eV higher, +1 lies 0.30 eV higher, 0 lies 0.08 eV higher and −1 lies 0.11 eV higher.", "Counting from the valence-band top, the study from r²SCAN+rVV10's energies, in HSE06's gap of 0.70 eV on r²SCAN's structure, has (+4/−2) at 0.16 eV.", "At a charge of −2, it has 3 Bi at 2.87 Å, where Te had 3 Bi at 3.04 Å, and lies 0.3 Å off the site. At a charge of +4, it has 3 Te at 2.75 to 2.79 Å, where Te had 3 Bi at 3.04 Å (of which 3 Bi are now 4.37 to 4.42 Å away), and lies 1.5 Å off the site.", "At a charge of +2 it can rearrange, but the best such structure that was found misses being stable by 0.07 eV where it comes nearest: it has 3 Te at 2.75 to 3.31 Å and 1 Bi at 3.13 Å, where Te had 3 Bi at 3.04 Å (of which 2 Bi are now 4.31 Å away), and lies 1.3 Å off the site.", "The defect's own relaxation in HSE06 gained 0.07 eV at +4, 0.04 eV at +3, 0.17 eV at +2, 0.10 eV at +1, 0.04 eV at 0, 0.01 eV at −1 and 0.01 eV at −2.", "The following capture's numbers are only for information, and aren't settled, since one of its two states isn't counted as stable. At a charge of +3 the defect can capture a hole from the valence-band top, which frees 0.53 eV. The atoms then rearrange, by 21.6 amu^½ Å in mass-weighted distance, and give 0.14 eV to phonons, so the emission peaks at 0.39 eV. An atom moves by 1.5 Å or more, even to the nearest copy of the final structure. By the forces that set off that motion, the phonons' mean energy is 13 meV, and so the Huang–Rhys factor is 10. That makes the band 0.10 eV wide at half its height in the cold, and 0.20 eV at 300 K. The two states' parabolas cross 0.27 eV up, which is the classical barrier to capture without light. Any error in HSE06's gap passes into these energies. This capture is at the level (+4/+3), 0.53 eV above the valence-band top and 0.19 eV below the conduction-band bottom. That isn't among the levels above, since the state at a charge of +3 misses being stable by 0.31 eV where it comes nearest. In that state, with one unpaired electron, it has 3 Te at 2.71 to 2.76 Å, where Te had 3 Bi at 3.04 Å (of which 3 Bi are now 3.32 to 5.25 Å away), and lies 2.1 Å off the site."], "on DD-RSH-CAM": ["Our DFT code then relaxed the perfect cell and eight of the defect's structures in DD-RSH-CAM, on the same lattice but without dispersion forces. The perfect cell's atoms moved by up to 0.02 Å, which gained 0.01 eV, and the defect's structures were given the same moves beforehand. The valence-band top and the gap of 0.56 eV are DD-RSH-CAM's by our DFT code for the crystal's own cell, whose atoms were relaxed likewise, but on a k-mesh and with its symmetry kept. That hardly changed the gap. DD-RSH-CAM's share of exact exchange falls from 100% at short range to 4% at long range, which is the inverse of the crystal's electronic permittivity, and is half way between at 0.4 Å.", "At each structure's end our DFT code searched for a lower electronic state, with the net spin free. The atoms were held in that search, so it can miss a state that is lower only once they have moved. For the states that count it found none more than 0.03 eV lower.", "At a charge of +2 the defect was also relaxed from the structure and spin that it has in HSE06, which gave the state that counts, whose gain on relaxing is from there.", "With r²SCAN+rVV10, VASP also relaxed the states that are stable or nearly so in a larger supercell, of 120 atoms whose images lie 16.9 Å apart, and corrected them likewise. That changed their energies by +0.05 eV at +4, +0.03 eV at +3, −0.01 eV at +2, −0.01 eV at +1, −0.01 eV at 0, 0.00 eV at −1 and +0.06 eV at −2. In that cell they and the perfect crystal were last relaxed with four k-points in place of one, which by itself changed their energies by up to 0.13 eV, except that a state with a trapped or a widely spread carrier kept one, and takes that change from a state without it. DD-RSH-CAM wasn't run in that cell, and its energies at those charges are given the same changes. Any other charge takes the change of the nearest one that was repeated.", "As the Fermi level rises through the gap, the defect's charge goes from +4 to −2. (+4/−2) lies 0.09 eV above the valence-band top and 0.47 eV below the conduction-band bottom. It takes more than one electron at once (negative U), and there the charge +3 lies 0.27 eV higher, +2 lies 0.05 eV higher, +1 lies 0.24 eV higher, 0 lies 0.05 eV higher and −1 lies 0.06 eV higher.", "Counting from the valence-band top, the study from r²SCAN+rVV10's energies, in HSE06's gap of 0.7 eV, has (+4/−2) at 0.16 eV. That puts (+4/−2) 0.54 eV below HSE06's conduction-band bottom.", "At a charge of −2, it has 3 Bi at 2.89 Å, where Te had 3 Bi at 3.05 Å, and lies 0.3 Å off the site. At a charge of +4, it has 3 Te at 2.76 to 2.80 Å, where Te had 3 Bi at 3.05 Å (of which 3 Bi are now 4.34 to 4.39 Å away), and lies 1.5 Å off the site.", "At a charge of +2 it can rearrange, but the best such structure that was found misses being stable by 0.05 eV where it comes nearest: it has 3 Te at 2.77 to 3.27 Å and 1 Bi at 3.15 Å, where Te had 3 Bi at 3.05 Å (of which 2 Bi are now 4.24 Å away), and lies 1.2 Å off the site.", "The defect's own relaxation in DD-RSH-CAM gained 0.02 eV at +4, 0.01 eV at +3, 0.03 eV at +2, 0.04 eV at +1, 0.01 eV at 0, 0.01 eV at −1 and 0.01 eV at −2.", "The following capture's numbers are only for information, and aren't settled, since one of its two states isn't counted as stable. At a charge of +3 the defect can capture a hole from the valence-band top, which frees 0.36 eV. The atoms then rearrange, by 21.4 amu^½ Å in mass-weighted distance, and give 0.12 eV to phonons, so the emission peaks at 0.24 eV. An atom moves by 1.5 Å or more, even to the nearest copy of the final structure. By the forces that set off that motion, the phonons' mean energy is 14 meV, and so the Huang–Rhys factor is 8.5. That makes the band 0.10 eV wide at half its height in the cold, and 0.19 eV at 300 K. The two states' parabolas cross 0.12 eV up, which is the classical barrier to capture without light. Any error in DD-RSH-CAM's gap passes into these energies. This capture is at the level (+4/+3), 0.36 eV above the valence-band top and 0.20 eV below the conduction-band bottom. That isn't among the levels above, since the state at a charge of +3 misses being stable by 0.27 eV where it comes nearest. In that state, with one unpaired electron, it has 3 Te at 2.74 to 2.77 Å and 1 Bi at 3.31 Å, where Te had 3 Bi at 3.05 Å (of which 2 Bi are now 3.44 to 5.22 Å away), and lies 2.1 Å off the site."]}, "run_times": ["HSE06 single point, with a search for lower states, in our DFT code (60 atoms): 19 s on one H200.", "HSE06 relaxation, with a search for lower states, in our DFT code (60 atoms): 14 s on one H100.", "HSE06 band edges of the host in our DFT code (20 atoms): 23 s on 16 vCPUs (AMD EPYC).", "HSE06 relaxation of the host's own cell in our DFT code (20 atoms): 63 s on 8 vCPUs (AMD EPYC).", "HSE06 band edges of the host in our DFT code (20 atoms): 155 s on 8 vCPUs (Intel Xeon).", "HSE06 relaxation, with a search for lower states, in our DFT code, 8 runs (60 atoms): 338 to 2,163 s each on 8 vCPUs (AMD EPYC, Intel Xeon).", "DD-RSH-CAM single point, with a search for lower states, in our DFT code, 2 runs (60 atoms): 264 to 322 s each on 8 vCPUs (AMD EPYC, Intel Xeon).", "DD-RSH-CAM relaxation, with a search for lower states, in our DFT code, 9 runs (60 atoms): 309 to 896 s each on 8 vCPUs (AMD EPYC, Intel Xeon).", "DD-RSH-CAM band edges of the host in our DFT code (20 atoms): 44 s on 16 vCPUs (AMD EPYC).", "DD-RSH-CAM relaxation of the host's own cell in our DFT code (20 atoms): 223 s on 8 vCPUs (Intel Xeon).", "DD-RSH-CAM band edges of the host in our DFT code (20 atoms): 134 s on 8 vCPUs (Intel Xeon).", "HSE06 single point, with a search for lower states, in our DFT code (60 atoms): 217 s on 8 vCPUs (Intel Xeon).", "HSE06 single point of a reference in our DFT code, 2 runs (2 to 3 atoms): 16 to 22 s each on 8 vCPUs (AMD EPYC).", "r²SCAN+rVV10 single point, with a search for lower states, in our DFT code, 3 runs (60 atoms): 64 to 83 s each on 8 vCPUs (AMD EPYC, Intel Xeon).", "r²SCAN+rVV10 single point of a reference in our DFT code, 2 runs (2 to 3 atoms): 5 to 9 s each on 8 vCPUs (Intel Xeon)."]}